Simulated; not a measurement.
{"formula": "PbAl2S4", "space_group": "Cccm", "property": "relaxed structure and formation energy", "method": {"name": "r²SCAN", "program": "dft", "known_error": "On compounds other than oxides and halides in our tests, it missed measured formation enthalpies by 0.06 eV per atom and volumes by 1.6% on average. Its competing phases and elements may have used one too. Put on one zero, their energies agreed within 0.13 meV per atom in nine of ten, but about one magnetic run in fifty ended in another state."}, "notes": ["A learned potential took the relaxation's first steps, and DFT finished it. No distortion of lower symmetry was looked for, except any that an order of spins or orbitals brings, so the crystal may be unstable against one.", "The values with spin–orbit coupling rest on a further run, with no atom moved. All the others leave it out. In our tests on four compounds of Pb, formation energies lay 0.12 eV per atom below measured enthalpies on average without the coupling, and 0.03 below with it.", "The hull is built from a list of measured and predicted phases of these elements, in the same method. Most of those were relaxed by a learned potential and then loosely by DFT, which in a few left the potential's cell as it was.", "Without spin–orbit coupling, which lowers free atoms of Tl, Pb, Bi and Po, the cohesive energy is too high.", "A label such as S1 counts that element's sites, in the structure's order.", "The formation energy is relative to fcc Pb, fcc Al and orthorhombic S₈.", "A real form can lie above another if it is made at high pressure or temperature. DFT can also misrank two forms, as r²SCAN puts rutile above anatase, and hcp Co above bcc.", "The gap in r²SCAN is typically 20 to 30% too narrow, by our tests.", "With spin–orbit coupling a gap in r²SCAN is usually too narrow, so it needn't be nearer the real one than the gap without."], "structure": {"cell": {"a": 5.94, "b": 10.487, "c": 10.517}, "sites": [["Pb", "4a", 0, 0, 0.25], ["Al", "8l", 0.0011, 0.2611, 0], ["S", "8k", 0.25, 0.25, 0.1626], ["S", "8l", 0.2329, 0.912, 0]], "relaxed_in": "r²SCAN", "before_relaxation": {"source": "a calculated one from the Materials Project", "space_group": "Cccm", "cell": {"a": 5.933, "b": 10.482, "c": 10.523}, "sites": [["Pb", "4a", 0, 0, 0.25], ["Al", "8l", 0.0012, 0.2609, 0], ["S", "8k", 0.25, 0.25, 0.1623], ["S", "8l", 0.2332, 0.9119, 0]]}}, "values": {"formation_energy_eV_per_atom": -1.123, "energy_above_hull_meV_per_atom": 12, "cohesive_energy_eV_per_atom": 4.24, "band_gap_eV": 3.04, "gap_is_direct": true, "least_direct_gap_eV": 3.04, "density_g_per_cm3": 3.95, "volume_Å3_per_atom": 23.4, "magnetic_order": "none", "formation_energy_with_spin_orbit_eV_per_atom": -1.081, "band_gap_with_spin_orbit_eV": 2.45, "least_direct_gap_with_spin_orbit_eV": 2.45, "dimensions_of_bonding": 3, "is_polar": false, "nearest_neighbours_Å": {"Al–S": 2.25, "Pb–S": 3.11}, "neighbours": {"Pb": "8 S (4 at 3.11 and 4 at 3.15 Å)", "Al": "4 S (1 at 2.25, 2 at 2.26 and 1 at 2.29 Å) [AlS₄ tetrahedron, angles 97 to 120°]", "S1": "2 Al at 2.26 Å (82° apart) and 2 Pb at 3.15 Å", "S2": "2 Al at 2.25 and 2.29 Å (83° apart) and 2 Pb at 3.11 Å"}, "shortest_distances_of_other_pairs_Å": {"Al–Al": 2.97, "Pb–Al": 3.8}, "lowest_mixture_of_other_formulas": [{"formula": "PbAl4S7", "space_group": "Pmn2_1", "share_of_atoms": 0.857, "formation_energy_eV_per_atom": -1.179, "structure_is_by_analogy": true}, {"formula": "PbS", "space_group": "Fm-3m", "share_of_atoms": 0.143, "formation_energy_eV_per_atom": -0.666, "structure_is_from": "the Materials Project"}], "energy_above_that_mixture_meV_per_atom": -17}, "measured": ["Measured on PbAl2S4 (tetragonal): density 4.17 g/cm³ (directly measured, not X-ray).", "Measured on PbAl2S4 (tetragonal): density 4.05 g/cm³ (X-ray density)."], "notes_on_the_results": {"notes": ["Through its 8 S, Pb shares edges with 2 Pb and 4 Al, and corners with 4 Pb and 8 Al. Through its 4 S, Al shares edges with 2 Pb and 2 Al, and corners with 4 Pb.", "The crystal lies 12 meV per atom above another structure of this formula, one built by analogy with a form of SrAl₂S₄, in space group Fddd. That structure has a formation energy of −1.135 eV per atom and 23.2 Å³ per atom, and is listed with 56 atoms in its primitive cell. On its own mesh of k-points, that structure's gap is 3.1 eV in r²SCAN.", "The relaxed crystal is itself among the listed phases, one from the Materials Project, and the Materials Project or the COD lists a sample in its space group.", "No moments survive from a start with parallel spins.", "The band gap is direct, at the zone-boundary point k = (0, 1, 0). Here k is in the reciprocal axes of the conventional cell."]}, "run_times": {"relaxation_and_ground_state": ["r²SCAN single point, 2 runs (14 atoms): 9 s (16 k-points) and 12 s (32 k-points, spin-polarised) on 4 vCPUs (AMD EPYC).", "r²SCAN relaxation (14 atoms, 32 k-points, 5 steps): 13 s on 4 vCPUs (AMD EPYC).", "r²SCAN relaxation (14 atoms, 120 k-points, 2 steps): 8 s on 16 vCPUs (AMD EPYC).", "r²SCAN single point with band energies (14 atoms, 32 k-points, bands at 56 k-points): 5 s on 16 vCPUs (AMD EPYC).", "r²SCAN single point with band energies, 2 runs (14 atoms, 32 k-points): 8 s (bands at 10 k-points) and 10 s (bands at 14 k-points) on 4 vCPUs (AMD EPYC).", "r²SCAN+SOC single point with band energies, 2 runs (14 atoms, 16 k-points): 8 s (bands at 13 k-points) and 9 s (with a search for the band edges over many further k-points) on 16 vCPUs (AMD EPYC).", "Together these used 11 vCPU-minutes."]}}